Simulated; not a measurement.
{"formula": "CsRbMnCl4", "space_group": "P2_1/m", "property": "magnetic ordering temperature, exchange couplings and magnons", "method": {"name": "r²SCAN+U+rVV10 (U = 1.7 eV on Mn) fit to collinear orders' energies, with a classical Monte Carlo", "program": "The DFT code and UppASD 6.0.2", "known_error": "On oxides and fluorides with a U it was mostly too low, and came within a quarter of the measured ordering temperature for 7 of 9 in our first test but only 1 of 11 in a second, where it gave 0.1 to 2 times the measured one, and it was far too high for a ferromagnetic iodide."}, "notes": ["These values belong to the calculated collinear order, which may well not be the real one, and another order would have others.", "The couplings are from the energies of collinear orders, with the relaxed crystal held. 15 runs were made, in cells of up to 28 atoms. The k-meshes have 12 to 24 points.", "The model leaves out anisotropy, which can hold a collinear order against a small gain.", "The Curie–Weiss temperature is much rougher than an ordering temperature, and can have the wrong sign where couplings compete.", "A coupling's neighbours are the number of such pairs that an atom of its first site has, on average.", "With the same couplings, quantum spins S would have mean-field and Curie–Weiss temperatures (S + 1)/S times as large as these classical ones.", "With a U the couplings and magnons may still be too strong. Classical spins order too low, which can hide that in the temperature.", "The remaining notes are on the crystal's structure and ground state.", "In our tests on five chlorides and bromides, the gap in r²SCAN with a U was up to 1.5 eV too narrow.", "r²SCAN+U+rVV10 can choose the wrong magnetic order, or give one to a crystal that really has none."], "caution": "Some of these results are doubtful; see the notes after them.", "structure": {"cell": {"a": 6.626, "b": 7.205, "c": 10.004, "beta": 112.37}, "sites": [["Cs", "2e", 0.1418, 0.25, 0.3992], ["Rb", "2e", 0.3106, 0.25, 0.977], ["Mn", "2e", 0.6716, 0.25, 0.7758], ["Cl", "2e", 0.8512, 0.25, 0.0328], ["Cl", "2e", 0.9157, 0.25, 0.6588], ["Cl", "4f", 0.5564, 0.489, 0.2798]], "relaxed_in": "r²SCAN+U+rVV10 (U = 1.7 eV on Mn)", "starting_structure": "a calculated one from the Alexandria database"}, "values": {"neel_temperature_K": null, "mean_field_temperature_K": null, "curie_weiss_temperature_K": -2.3, "model_keeps_the_order": false, "magnon_bandwidth_meV": null, "mean_spins_with_what_they_induce_μB": {"Mn": 5.0}, "chief_couplings": [{"pair": "Mn–Mn", "distance_Å": 6.1, "neighbours": 2, "spins": "opposed", "J_meV": -0.05}, {"pair": "Mn–Mn", "distance_Å": 6.25, "neighbours": 2, "spins": "opposed", "J_meV": -0.01}, {"pair": "Mn–Mn", "distance_Å": 6.63, "neighbours": 2, "spins": "parallel", "J_meV": 0.04}, {"pair": "Mn–Mn", "distance_Å": 6.78, "neighbours": 2, "spins": "opposed", "J_meV": -0.12}, {"pair": "Mn–Mn", "distance_Å": 7.21, "neighbours": 2, "spins": "parallel", "J_meV": -0.16}]}, "ground_state": {"method": "r²SCAN+U+rVV10", "program": "dft", "energy_above_hull_meV_per_atom": 38, "magnetic_order": "antiferromagnetic", "kind_of_order_is_decided_in_this_method": false}, "notes_on_the_results": {"notes": ["They are fitted to E = −Σ J e·e over pairs of unit vectors, so a positive J favours parallel spins. There are 6 couplings, out to 9.0 Å, which take in those of longer bonds. Of the couplings, 1 is too small to tell from none, and taken as none. The fit misses the energies by 0.00 meV per spin, where those energies span 0.50 meV per spin. One of the orders lies 0.15 meV per spin below the calculated order.", "All of one atom's couplings add up to: Mn +0.10 meV. In such a sum each counts as positive where it favours this order. In the model, parallel spins lie 0.35 meV per spin above this order, with the structure held.", "Cooled in UppASD, the model ends in a spiral or canted state, 0.17 meV per spin below this order. That gain is 77.1% of the cooled state's energy. In that state the Mn–Mn pairs at 6.78 Å that are opposed in this order have a mean cosine of −0.31, and the Mn–Mn pairs at 7.21 Å that are parallel in this order have a mean cosine of −0.81.", "In a classical Monte Carlo (UppASD) the cooled state orders at 0.67 K, against 1.7 K in mean field. Since that state isn't the collinear order that was calculated, neither of its temperatures is given as a value. In one direction its order has next to no stiffness, since its layers or chains are hardly coupled or since couplings cancel, and a lone layer or chain of such spins never quite orders. So the Monte Carlo's figure is only an estimate: the temperature at which the order spreads across the finite sample that was simulated, or across one of its layers. Whether and where the real crystal orders would depend on its anisotropy and on quantum fluctuations, which are left out.", "The remaining notes are on the crystal's structure and ground state.", "The crystal's relaxation moved far from the starting structure.", "The magnetic order is undecided, since the lowest states are too close to rank with confidence.", "The gap depends on the order: in r²SCAN+U+rVV10 and on the same k-points, another state, with a net moment of 5.0 μB per formula unit, has a gap that is 0.16 eV narrower."]}, "run_times": {"this_property": ["r²SCAN+U+rVV10 single point, 2 runs (14 atoms, 24 k-points, spin-polarised): 35 to 47 s each on 4 vCPUs (Intel Xeon).", "r²SCAN+U+rVV10 single point, 13 runs (28 atoms, 12 k-points, spin-polarised): 9 to 23 s each on 16 vCPUs, summing to 3.1 min.", "UppASD, classical Heisenberg Monte Carlo temperature scan with the model's ground state (2 spins and 10 couplings per cell, supercells of some thousands of spins): 27 s on 16 vCPUs (AMD EPYC).", "Together these used 63 vCPU-minutes."]}}